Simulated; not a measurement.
{"formula": "Cs2KScBi2", "space_group": "Ibam", "property": "orbital make-up of the electronic states", "method": {"name": "r²SCAN+rVV10, with Löwdin's projections of the states", "program": "our DFT code", "known_error": "In our tests on 61 crystals, our DFT code and VASP agreed within 0.05 eV on a centre and 1 point on a share nine times in ten, but another choice of orbitals often changes a share by 10 to 60% of itself, and typically moves a centre by 0.1 eV, or by 0.3 for an early metal's d and 0.7 for a metal's p."}, "notes": ["Our DFT code projects the states on free atoms' orbitals, made orthogonal by Löwdin's method, and our own script averages over energy, so counts and shares are approximate.", "A shell's centre is the mean energy of the middle 80% of its filled states, over all its element's atoms, and its marks are the means around their 10% and 90% points. Its count includes its share of the bonds, so a formally empty shell has one too.", "Energies are from the valence-band top, and states are counted down to −17 eV. A shell may have gaps between its marks, so its centre is a mean and needn't be a level. Weight in a distant band can pull a mark far out, and the centre too.", "The shares of the highest filled and the lowest empty state are means over any states that are degenerate with them. Those within 0.3 eV can differ, since a flatter band nearby can outweigh that state.", "The rest of the states lies in shells that aren't named, such as most elements' outer s, or in no orbital, as between the atoms. At the lowest empty state it is so large that the named shells are a poor description. Most metals' empty p shells aren't projected on, so their neighbours' counts and shares take in part of that weight.", "The empty d shell of Cs isn't projected on, so the other atoms' shares take in part of that weight.", "The d shell of Sc is wide enough to take in part of the neighbours' states, so its weight in the filled states can be too high.", "These states are calculated without spin–orbit coupling, which would split Bi 6p and Cs 5p.", "The remaining notes are on the crystal's structure and ground state.", "Without spin–orbit coupling, the gap in r²SCAN+rVV10 of a compound of Pb, Bi or Po can be far wider than the real one, as it is in PbTe and Bi₂Te₃.", "With spin–orbit coupling a gap in r²SCAN+rVV10 is usually too narrow, so it needn't be nearer the real one than the gap without."], "values": {"filled_shells": {"Cs 5p": {"electrons_per_atom": 6.0, "centre_eV": -9.73, "lower_mark_eV": -10.1, "upper_mark_eV": -9.4}, "K 3p": {"electrons_per_atom": 6.0, "centre_eV": -14.81, "lower_mark_eV": -14.9, "upper_mark_eV": -14.7}, "Sc 3d": {"electrons_per_atom": 1.6, "centre_eV": -0.96, "lower_mark_eV": null, "upper_mark_eV": -0.6}, "Bi 6s": {"electrons_per_atom": 1.8, "centre_eV": -9.65, "lower_mark_eV": -10.2, "upper_mark_eV": -9.3}, "Bi 6p": {"electrons_per_atom": 4.5, "centre_eV": -1.03, "lower_mark_eV": -2.1, "upper_mark_eV": -0.5}}, "shares_within_0.3_eV_of_the_valence_band_top_percent": {"Bi 6p": 89, "Sc 3d": 4, "the rest": 7}, "shares_within_0.3_eV_of_the_conduction_band_bottom_percent": {"Sc 3d": 79, "Bi 6p": 2, "Bi 6s": 1, "the rest": 18}, "shares_of_the_highest_filled_state_percent": {"Bi 6p": 94, "the rest": 6}, "shares_of_the_lowest_empty_state_percent": {"Bi 6s": 20, "Sc 3d": 8, "the rest": 71}}, "structure": {"cell": {"a": 8.089, "b": 17.291, "c": 7.55}, "sites": [["Cs", "8j", 0.2317, 0.1783, 0], ["K", "4a", 0, 0, 0.25], ["Sc", "4b", 0.5, 0, 0.25], ["Bi", "8j", 0.1947, 0.4048, 0]], "relaxed_in": "r²SCAN+rVV10", "starting_structure": "a calculated one from the Alexandria database"}, "ground_state": {"method": "r²SCAN+rVV10", "program": "our DFT code", "energy_above_hull_meV_per_atom": 0, "magnetic_order": "none"}, "notes_on_the_results": {"notes": ["Part of Sc 3d lies far down, among the s bands, which pull its lower mark down to −4.3 eV, so that isn't given as a value.", "The highest energy at which Cs 5p holds most of the states is −9.46 eV, with no empty range between that and the next filled states. The highest energy at which K 3p holds most of the states is −14.66 eV, and the next band begins 4.30 eV above that."]}, "run_times": {"this_property": ["Our DFT code, r²SCAN+rVV10 single point with density of states (12 atoms, 4×4×4 k-mesh, 8×8×8 k-mesh for the density of states): 77 s on 16 vCPUs (Intel Xeon)."]}}